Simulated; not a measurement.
{"property": "capture of carriers at a defect's level", "host": "bixbyite In₂O₃", "formula": "In2O3", "space_group": "Ia-3", "defect": "C on a site of O next to Mo on a site of In", "symbol": "C_O–Mo_In", "level": "(+2/+1)", "lies_on": "site 2 of In's 2 kinds (6 O at a mean 2.19 Å in the crystal)", "method": "Every value is calculated by DFT, and not measured, in our plane-wave PAW DFT code. Each is under its method's name: the screened hybrid HSE06; DD-r²SCAN, which is r²SCAN with a share of 1/ε∞ = 0.232 of unscreened exact exchange; the middle-range hybrid HISS; or plain r²SCAN, whose gap is too narrow. The cell has 160 sites, on r²SCAN's lattice, with one mean-value k-point and smooth cutoffs centred on 510 eV (HSE06 and HISS) and 540 eV (DD-r²SCAN and r²SCAN). Each charge's start came from a search of many sites, shapes and spins in r²SCAN and HSE06, on an earlier build. HSE06 relaxed those starts. To find two states that a downhill path joins, one charge's structure is then given the other charge and relaxed. Each method relaxed both states at those spins, and followed each along the line through the minima, with closed shells kept unpolarised. Lower electronic states were searched for at both minima's structures, and not at the other points. The points take a looser SCF tolerance than the default, which moved a test's energy by under 0.2 meV. Where the carrier leaves its orbital on the defect, the difference of the two curves is extended as a straight line. Levels have Kumagai and Oba's correction (Phys. Rev. B 89, 195205), and count from that method's own band edges. The ions beyond the cell are added, as a second vibration that a point charge displaces, to the relaxation energies, Huang–Rhys factors, light, barriers and cross-sections. Cross-sections follow Alkauskas, Yan and Van de Walle (Phys. Rev. B 90, 075202), on each method's anharmonic curves. All take HSE06's electron–phonon coupling with the bands within 26 meV of the edge, uncorrected for the cell's charge, and a point charge's Sommerfeld factor at HSE06's harmonic mean mass. That analysis is by our own code. There is no spin–orbit coupling, dispersion term, vibrational entropy or narrowing of the gap by vibrations.", "lab_check": {"result": "This kind missed most of the marks that were set before it was compared with measurements. Only its levels passed. The figures are HSE06's, mostly for Si, Ge and GaN, and no gate oxide or silicon nitride was checked.", "levels": "Passed in HSE06 and DD-r²SCAN, and missed in the other two. 55 of 57 were found, and missed by 0.13 eV on average (10% of the gap), and by up to 0.67. DD-r²SCAN's missed by 0.13, HISS's by 0.18 and r²SCAN's by 0.28. Differences within a host missed by 0.14 eV, which is 90% of their mean size, though those over 0.2 eV had the right sign in 93% of pairs. The only three in oxides (Ga₂O₃ and ZnO) were all about 0.4 eV too shallow (34 to 71% of their depth). HSE06's gaps of GaN and AlN are 8% too narrow, and the other hybrids' 5 to 16% too wide. Oxides' gaps may be further off.", "relaxation_energies": "Missed. 20 were too large by 0.17 eV on average (53% of the measured mean), as an offset and not a factor, and the other hybrids' were larger still. In GaN about 0.07 eV of that comes from how the measured ones are defined. Changes within a host were good to 28%, and those over 0.1 eV had the right sign in 96% of pairs. Ten phonon energies were 37% too low, largely as they leave out the ions beyond the cell.", "light": "Missed. All 16 energies were too low, by 0.45 eV on average (17%; DD-r²SCAN's missed by 12% and HISS's by 11%) and by up to 1.3 in ZnO, though changes over 0.2 eV within a host all had the right sign. Ten widths in GaN were within 11% on average, but their order was unreliable.", "cross_sections": "Missed badly. 30 of 44 got a value. The 16 that release under three times their relaxation energy were off by a median factor of 10, and by up to 10⁵. The other 14 were off by a median factor of about 6,000, and by up to 10¹⁰ or more, nearly all too low, as were all 7 at attractive centres.", "barriers": "Missed. The cross-sections' own had a value for only 11, which missed by 0.02 eV on average, or as much as their size. Of the 16 classical barriers on the curves, 8 were under 0.1 eV, and the rest were 0.12 to 2.3 eV. So a high barrier or a small cross-section here doesn't show that the real capture is slow."}, "known_error": "A random sample, of 69 levels of 25 defects, was repeated in HSE06 in a cell about twice as large, at one k-point. In gaps over 2 eV the levels moved by 0.3% of the gap on average, the relaxation energies by 1.5% of their mean and the barriers by 5% of theirs. In narrower gaps those were 1.3%, 7% and 27%, the last mostly in a few cases. Cross-sections typically moved under twofold, but at worst by over 10⁵ (in Ge). By the later, fuller set of those repeats, about one in nine distances between the minima, and one in seven Huang–Rhys factors, moved by 10% or more. Searching 26 crossings in all coordinates changed their barriers by about 20% of their mean, and lowered 5 by over 0.1 eV. In a small cell, VASP's HSE06 repeated 172 sums of the two relaxation energies to 0.3% of their mean in the wider gaps, and to 0.5% in the narrower. In one more it ended in another electronic state, and was 55% higher. A barrier that rests on an extended curve is rough. Searching 61 defects again, with three times the random moves, found a lower state at 7 of their 183 stable charges (4%).", "definitions": "Q is the mass-weighted distance along the straight line from the higher charge's minimum (x = 0) to the lower's (x = 1). A charge's relaxation energy is its energy at the other's structure above its own minimum. Its phonon energy is from the cell's curvature along Q about that minimum, and its Huang–Rhys factor counts the phonons in its relaxation. A barrier on the curves is the least classical energy at which the two states meet, with the carrier at its band's edge. Tunnelling or a crossing off the line can make a real activation energy far lower, and a repulsive centre's field adds to it. Marcus's is (released − λ)²/4λ, for the mean relaxation energy λ, where the two are within twofold. A capture is inverted if it releases more than the final charge's relaxation energy. Light's energies are vertical ones, between the level and that band's edge. They're given where they lie in the gap and both charges keep the carrier on the defect, and don't show that it glows. A width is at half height, for a Gaussian. It takes one vibration along the line for all those in the cell, and so is narrower than they would give wherever soft and stiff ones both take part. A cross-section is for direct capture by many phonons alone, into one final structure, and is the coefficient over √(3kT/m), with the density-of-states mass. It leaves out capture through excited or hydrogen-like states, other vibrations, Auger capture and light, so a real one can be far larger. The carrier is taken to be in its band, though many oxides trap holes by themselves. A host's atom between the sites, with an empty site beside it, has sometimes just swung aside by about 1 Å, with its bonds whole. A small v is a vacancy.", "notes_with_values_in_HSE06_unless_they_name_another_method": ["In this host HSE06 traps a hole with no defect, about 0.12 eV from its band's edge. So a defect binds one only by as much as its level is deeper than that.", "Some of these results are doubtful; see the notes after them."], "band_gap_eV": {"HSE06": 2.6, "DD-r²SCAN": 3.52, "HISS": 3.55, "r²SCAN": 1.67}, "level_above_valence_band_eV": {"HSE06": 1.13, "DD-r²SCAN": 1.61, "HISS": 1.56, "r²SCAN": 0.54}, "distance_between_the_minima_u½Å": {"HSE06": 2.57, "DD-r²SCAN": 2.63, "HISS": 2.66, "r²SCAN": 2.45}, "longest_move_of_an_atom_Å": {"HSE06": 0.18, "DD-r²SCAN": 0.18, "HISS": 0.19, "r²SCAN": 0.17}, "part_of_each_relaxation_energy_from_ions_beyond_the_cell_eV": 0.22, "states": [{"charge": 2, "net_spin_μB": 1, "structure_in_HSE06": "One C lies 0.41 Å from a 4-fold site of O, with 1 Mo at 1.84 Å, 3 In at 2.37 to 2.65 Å and 5 O at 2.41 to 3.02 Å. One Mo lies on a 6-fold site of In, with 1 C at 1.84 Å and 5 O at 1.93 to 2.18 Å. Those two atoms are 1.84 Å apart.", "relaxation_energy_eV": {"HSE06": 1.01, "DD-r²SCAN": 1.1, "HISS": 1.18, "r²SCAN": 0.82}, "phonon_energy_meV": {"HSE06": 33, "DD-r²SCAN": 34, "HISS": 35, "r²SCAN": 31}, "Huang_Rhys_factor": {"HSE06": 27.0, "DD-r²SCAN": 29.0, "HISS": 31.0, "r²SCAN": 22.0}}, {"charge": 1, "net_spin_μB": 0, "structure_in_HSE06": "One C lies on a 4-fold site of O, with 1 Mo at 1.76 Å, 3 In at 2.31 to 2.44 Å and 5 O at 2.67 to 2.99 Å. One Mo lies on a 6-fold site of In, with 1 C at 1.76 Å and 5 O at 1.94 to 2.45 Å. Those two atoms are 1.76 Å apart.", "relaxation_energy_eV": {"HSE06": 1.19, "DD-r²SCAN": 1.27, "HISS": 1.35, "r²SCAN": 1.03}, "phonon_energy_meV": {"HSE06": 36, "DD-r²SCAN": 36, "HISS": 37, "r²SCAN": 35}, "Huang_Rhys_factor": {"HSE06": 30.0, "DD-r²SCAN": 32.0, "HISS": 34.0, "r²SCAN": 26.0}}], "electron_capture": {"reaction": "C_O–Mo_In(+2) + e⁻ → C_O–Mo_In(+1)", "centre": "attractive", "energy_released_eV": {"HSE06": 1.48, "DD-r²SCAN": 1.91, "HISS": 1.99, "r²SCAN": 1.13}, "barrier_rests_on_an_extended_curve_in": "HSE06 and r²SCAN", "barrier_on_the_curves_eV": {"HSE06": 0.02, "DD-r²SCAN": 0.08, "HISS": 0.07, "r²SCAN": 0.0}, "Marcus's_barrier_eV": {"HSE06": 0.03, "DD-r²SCAN": 0.11, "HISS": 0.1, "r²SCAN": 0.01}, "emitted_light_eV": {"HSE06": 0.29, "DD-r²SCAN": 0.64, "HISS": 0.64, "r²SCAN": 0.11}, "absorbed_light_that_frees_the_carrier_eV": {"HSE06": 2.49, "DD-r²SCAN": 3.01, "HISS": 3.17}, "doubts_on_the_cross_section": "With the coupling at C_O–Mo_In(+2) instead, HSE06 gives 1e-13 cm². An attractive centre often captures much faster through its hydrogen-like states.", "direct_multiphonon_cross_section_at_300_K_cm²": {"HSE06": 5.3e-15, "DD-r²SCAN": 9.4e-16, "HISS": 1.1e-15, "r²SCAN": 7.6e-15}, "its_range_among_the_hybrids_in_decades": 0.8, "in_HSE06": {"coupling_eV_per_u½Å": 0.0083, "coupling_taken_at": "C_O–Mo_In(+1)", "Sommerfeld_factor_at_300_K": 14.0, "coefficient_at_300_K_cm³_per_s": 1.3e-07, "cross_section_cm²": {"150 K": 9.5e-15, "450 K": 3.6e-15}, "its_activation_energy_near_300_K_eV": -0.02}}, "hole_capture": {"reaction": "C_O–Mo_In(+1) + h⁺ → C_O–Mo_In(+2)", "centre": "repulsive", "energy_released_eV": {"HSE06": 1.13, "DD-r²SCAN": 1.61, "HISS": 1.56, "r²SCAN": 0.54}, "barrier_rests_on_an_extended_curve_in": "HSE06 and DD-r²SCAN", "barrier_on_the_curves_eV": {"HSE06": 0.0, "DD-r²SCAN": 0.07, "HISS": 0.04, "r²SCAN": 0.03}, "Marcus's_barrier_eV": {"HSE06": 0.0, "DD-r²SCAN": 0.04, "HISS": 0.02, "r²SCAN": 0.04}, "emitted_light_eV": {"HSE06": 0.11, "DD-r²SCAN": 0.51, "HISS": 0.38}, "absorbed_light_that_frees_the_carrier_eV": {"HSE06": 2.31, "DD-r²SCAN": 2.88, "HISS": 2.91, "r²SCAN": 1.56}, "doubts_on_the_cross_section": "A point charge overstates the repulsion of so heavy or weakly screened a carrier.", "direct_multiphonon_cross_section_at_300_K_cm²": {"HSE06": 1.1e-20, "DD-r²SCAN": 1.8e-21, "HISS": 4.5e-21, "r²SCAN": 3.2e-21}, "its_range_among_the_hybrids_in_decades": 0.8, "in_HSE06": {"coupling_eV_per_u½Å": 0.009, "coupling_taken_at": "C_O–Mo_In(+2)", "Sommerfeld_factor_at_300_K": 3.1e-06, "coefficient_at_300_K_cm³_per_s": 5.7e-14, "cross_section_cm²": {"150 K": 2.6e-22, "450 K": 5.9e-20}, "its_activation_energy_near_300_K_eV": 0.12}}, "agreement_between_methods": {"the_level_lies": {"in the gap's lower half": "HSE06, DD-r²SCAN, HISS and r²SCAN"}, "the_lower_barrier_on_the_curves_is": {"neither, within 0.05 eV or both too high": "HSE06, DD-r²SCAN, HISS and r²SCAN"}, "the_electron's_capture_is": {"inverted": "HSE06, DD-r²SCAN, HISS and r²SCAN"}, "the_hole's_capture_is": {"inverted": "HSE06, DD-r²SCAN and HISS", "not inverted": "r²SCAN"}, "range_of_λ_among_the_hybrids_as_percent_of_its_mean": 14}, "atoms_in_HSE06": {"orbital_that_takes_the_carrier": "By Löwdin's projections at x = 0.5 and one k-point, which can make like atoms differ, it has 34% on C1 (mostly p), 22% on Mo1 (mostly d), 13% on O2 (mostly p) and 10% on O4 (mostly p), and 1% on the half of the atoms that is furthest from the defect.", "bonds_and_near_distances_that_change_most_Å_from_+2_to_+1": ["O5–Mo1 2.185 → 2.455", "In3–C1 2.648 → 2.435", "O4–Mo1 2.109 → 2.233", "In5–O4 2.250 → 2.149", "In6–O2 2.321 → 2.224", "In4–O5 2.217 → 2.128"], "columns": "atom | place at x = 0, in Å from the defect's middle | move to x = 1, in Å | moments at x = 0 and 1, in μB | Bader charges likewise", "nearest_atoms": ["C1 | 0.36 0.39 0.75 | 0.11 0.12 -0.01 | 0.44 0.00 | -0.98 -1.17", "Mo1 | -0.36 -0.39 -0.75 | 0.05 0.07 0.15 | 0.13 0.00 | 2.50 2.33", "O1 | -1.55 0.99 -1.40 | 0.00 -0.01 0.08 | 0.00 0.00 | -1.23 -1.25", "O2 | -1.23 -1.42 0.65 | -0.07 -0.06 0.00 | 0.15 0.00 | -1.19 -1.26", "O3 | 0.83 -1.79 -1.39 | 0.02 0.04 0.08 | 0.00 0.00 | -1.24 -1.25", "O4 | 1.02 0.76 -1.86 | 0.01 0.03 -0.14 | 0.11 0.00 | -1.27 -1.31", "O5 | -1.80 -1.58 -1.89 | -0.04 -0.06 -0.11 | 0.01 0.00 | -1.29 -1.32", "In1 | -0.39 2.14 2.17 | 0.02 0.00 -0.01 | 0.02 0.00 | 1.91 1.90", "In2 | 2.19 -0.09 2.20 | -0.01 0.02 -0.02 | 0.01 0.00 | 1.92 1.90", "In3 | 1.88 2.22 -0.41 | -0.04 -0.06 -0.01 | 0.03 0.00 | 1.94 1.93", "In4 | -0.41 -2.94 -2.95 | -0.01 0.03 0.01 | 0.00 0.00 | 1.98 1.97", "In5 | -0.34 2.17 -2.96 | 0.01 -0.03 -0.01 | 0.00 0.00 | 1.98 1.98", "In6 | -2.59 -2.98 -0.40 | 0.01 0.03 -0.03 | 0.01 0.00 | 1.98 1.98"]}, "curves_in_HSE06": {"columns": "x | Q in u½Å | the cell's energy in eV above its own minimum, of C_O–Mo_In(+2) | of C_O–Mo_In(+1). Brackets mark a point that the curve leaves out, as one charge's electrons are changing their state there or before it, and a dash one that wasn't obtained.", "points": ["-1.89 | -4.86 | (2.547) | –", "-1.24 | -3.18 | 1.355 | –", "-0.82 | -2.12 | 0.610 | (2.497)", "-0.41 | -1.05 | 0.147 | (1.773)", "0.00 | 0.00 | 0.000 | 0.963", "0.25 | 0.64 | 0.052 | 0.552", "0.50 | 1.29 | 0.207 | 0.248", "0.75 | 1.93 | 0.456 | 0.062", "1.00 | 2.57 | 0.791 | 0.000", "1.37 | 3.54 | (1.402) | 0.141", "1.77 | 4.56 | – | 0.600", "2.18 | 5.61 | – | 1.398", "2.61 | 6.72 | – | 2.597"]}, "host_crystal": {"primitive_cell_Å": ["5.0785 5.0785 5.0785", "5.0785 -5.0785 -5.0785", "-5.0785 5.0785 -5.0785"], "supercell_matrix": [[-1, 1, 0], [-1, -1, -2], [-1, -2, -1]], "nearest_image_Å": 14.4, "means_over_directions_in_r²SCAN": {"optical_permittivity": 4.31, "static_permittivity": 10.5, "mean_longitudinal_optical_phonon_meV": 70}, "masses_of_one_band_and_valley_in_HSE06": {"electron": {"density_of_states": 0.22, "harmonic_mean": 0.22}, "hole": {"density_of_states": 5.0, "harmonic_mean": 4.4}}}, "notes_on_the_results": {"notes_with_values_in_HSE06_unless_they_name_another_method": ["This C_O–Mo_In(+2) lies 0.64 eV above the lowest that was found at that charge, and so is metastable. The level between the two charges' lowest states is at 1.77 eV from the valence band's edge.", "C_O–Mo_In(+2) is never the lowest charge (a negative U), by at least 0.14 eV: +3 and +1 are equal at 1.91 eV from the valence band's edge, though their lowest states and its own aren't all on one kind of site."]}, "run_times": ["HSE06 relaxation and search for lower electronic states in our DFT code, 4 runs (160 atoms): 33 to 187 s each on one H100.", "HSE06 in our DFT code: both charges' relaxations, the points of both curves, and the searches for lower electronic states (160 atoms): 274 s on one H100.", "HSE06 relaxation of the perfect supercell, and band edges in the primitive cell, in our DFT code (160 atoms): 18 s on one H200.", "HSE06 electron–phonon couplings with the band edges in our DFT code (160 atoms): 240 s on one H100.", "DD-r²SCAN in our DFT code: both charges' relaxations, the points of both curves, and the searches for lower electronic states (160 atoms): 372 s on one H100.", "DD-r²SCAN relaxation of the perfect supercell, and band edges in the primitive cell, in our DFT code (160 atoms): 17 s on one H100.", "HISS in our DFT code: both charges' relaxations, the points of both curves, and the searches for lower electronic states (160 atoms): 364 s on one H100.", "HISS relaxation of the perfect supercell, and band edges in the primitive cell, in our DFT code (160 atoms): 38 s on one H200.", "r²SCAN in our DFT code: both charges' relaxations, the points of both curves, and the searches for lower electronic states (160 atoms): 1,263 s on 32 vCPUs (Intel Xeon 6975P-C).", "r²SCAN relaxation of the perfect supercell, and band edges in the primitive cell, in our DFT code (160 atoms): 28 s on 32 vCPUs (AMD EPYC)."]}